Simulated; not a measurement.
{"formula": "Mg4Sb2O9", "space_group": "P-3c1", "property": "point defect", "of": {"defect": "interstitial H"}, "method": {"name": "HSE06 supercell at one k-point, with the atoms held where r²SCAN left them after a search in PBEsol, and corrected for its size", "program": "VASP 6.6.1, with our DFT code for the band gap and the permittivities, and pydefect 0.10.1 for the correction"}, "notes": ["Charges from +1 to −1 were calculated, in a supercell of 120 atoms whose images lie 10.3 Å apart. There, at one mean-value k-point, away from Γ, VASP relaxed twelve defect structures with PBEsol, and then, with r²SCAN, the best at each charge that the defect held. A relaxation stops, often at its first step in the second functional, once it is predicted to gain under 4 meV more in the first or 8 meV in the second, and that gain is counted. One that runs out of steps may have up to 50 meV left. The size correction (after Kumagai and Oba) uses a static permittivity of 8.3 to 11.1 by axis.", "VASP then ran HSE06 on four of the defect's structures and on the perfect cell, with the atoms held. Those are the states that were stable in r²SCAN or might become so, and the hybrid hasn't tested any other charge. The valence-band top is the perfect cell's highest level, moved by r²SCAN's step from its k-point to the true top, and the gap of 4.8 eV is HSE06's by our DFT code. These values leave out spin–orbit coupling, which hardly changes the ground state's gap.", "Only its likeliest places were calculated, so a lower one may have been missed. Only the nearest neighbours are listed, so longer bonds may be left out.", "The remaining notes are on the crystal's structure and ground state.", "The gap in r²SCAN is typically 20 to 30% too narrow, by our tests."], "caution": "Some of these results are doubtful; see the notes after them.", "values": {"host_band_gap_eV": 4.82, "stable_charges": null, "transition_levels": [{"charges": "+1/-1", "above_valence_band_eV": null, "below_conduction_band_eV": null}]}, "structure": {"cell": {"a": 5.169, "c": 13.962}, "sites": [["Mg", "4d", "1/3", "2/3", 0.0175], ["Mg", "4d", "1/3", "2/3", 0.3131], ["Sb", "4c", 0, 0, 0.1441], ["O", "6f", 0.2864, 0, 0.25], ["O", "12g", 0.0288, 0.3525, 0.9144]], "relaxed_in": "r²SCAN", "starting_structure": "a calculated one from the Alexandria database"}, "ground_state": {"method": "r²SCAN", "program": "our DFT code", "energy_above_hull_meV_per_atom": 0, "magnetic_order": "none"}, "notes_on_the_results": {"notes": ["As the Fermi level rises through the gap, the defect's charge seems to go from +1 to −1. (+1/−1) isn't settled: at a charge of 0, the study in r²SCAN, with self-interaction taken out, traps its electron, and the hybrid binds it less than that study does, and by under 0.6 eV if at all, on a structure from that study. Whatever that state's energy, the charges +1 and −1 cross 4.32 eV above the valence-band top and 0.51 eV below the conduction-band bottom, so the donor level is at least that deep. The charge of −1 may not be stable at all, since the state at a charge of 0 may lie lower.", "Counting from the valence-band top, the study from r²SCAN's energies, in the same gap, has (+1/0) at 3.66 eV. That study's energy at a charge of 0 isn't plain r²SCAN's, whose self-interaction tends to spread a carrier. The trapped electron's energy is taken from its orbital, as calculated in the same structure without that carrier. Not all of that study's levels are settled.", "At a charge of +1, it has 1 O at 0.99 Å. At a charge of −1, it has 1 O at 0.97 Å.", "With self-interaction taken out, the study in r²SCAN traps an electron 1.16 eV from the conduction-band bottom, at a charge of 0. Methods can differ by half an eV or more on such a carrier, even on one structure.", "In r²SCAN the lowest state at a charge of −1 came from the proton's own structure, and lies 0.38 eV below the best from the other starting structures. From +1 to that state the H stays bonded to O, and one Sb–O bond lengthens from 2.07 to 2.47 Å.", "These further numbers aren't settled. A state at a charge of 0 isn't counted, since a carrier is bound less than in r²SCAN with its self-interaction taken out. If it is counted, then by HSE06's own states, at +1, 0 and −1, the metastable (+1/0) lies 0.42 eV below the conduction-band bottom.", "No starting structure put a second electron into the first one's distortion, so a state with two may lie lower than any here, which would deepen its level or add one.", "HSE06 often makes so wide a gap too narrow, by a few tenths of an eV or, in the widest, by over 2 eV, so levels may lie further from one edge or both than is given, and one just inside the true gap may be missed."], "on_the_method": {"known_error": "This sort of defect wasn't checked systematically, but donors' levels deeper than 0.1 eV were 0.3 eV from measured ones on average, and anion vacancies' 0.5 eV."}}, "run_times": {"this_property": ["Our DFT code, HSE06 single point (30 atoms, 36 k-points): 46 s on 16 vCPUs (AMD EPYC).", "Our DFT code, r²SCAN single point with band energies (30 atoms, 72 k-points, bands at 4 k-points): 16 s on 4 vCPUs (AMD EPYC).", "Our DFT code, r²SCAN DFPT Γ-point phonons, permittivity and Born charges with their ground state (30 atoms, 36 k-points, further k-points of its own for the field's response): 64 s on 16 vCPUs (AMD EPYC).", "pydefect, finite-size charge corrections, 21 runs: 2 to 5 s each on 4 vCPUs, summing to 57 s.", "Its runs, timed or not, include those on the perfect crystal, and the semilocal search for the defect's structures."]}}